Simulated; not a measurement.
{"formula": "PbNbS2", "space_group": "P6_3/mmc", "property": "relaxed structure and formation energy", "method": {"name": "r²SCAN", "program": "our DFT code", "known_error": "On compounds other than oxides and halides in our tests, it missed measured formation enthalpies by 0.06 eV per atom and volumes by 1.6% on average. Its competing phases and elements may have used any of our builds. Put on one zero, their energies agreed within 0.13 meV per atom in nine of ten, but about one magnetic run in fifty ended in another state."}, "notes": ["A learned potential took the relaxation's first steps, and DFT finished it. No distortion of lower symmetry was looked for, except any that an order of spins or orbitals brings, so the crystal may be unstable against one.", "The hull is built from a list of measured and predicted phases of these elements, in the same method. Most of those were relaxed by a learned potential and then loosely by DFT, which in a few left the potential's cell as it was.", "In our tests the cohesive energies of 22 transition metals missed by 0.4 eV per atom on average, and a compound carries its elements' errors in proportion.", "Without spin–orbit coupling, which lowers free atoms of Tl, Pb, Bi and Po, the cohesive energy is too high.", "The states at the Fermi level are averaged over about 0.1 eV.", "The formation energy is relative to fcc Pb, bcc Nb and orthorhombic S₈.", "Our list of phases has no other structure of this formula, so none was compared."], "values": {"formation_energy_eV_per_atom": -1.048, "energy_above_hull_meV_per_atom": 0, "cohesive_energy_eV_per_atom": 4.84, "band_gap_eV": 0.0, "states_at_fermi_level_per_eV_per_atom": 0.3, "unenhanced_sommerfeld_coefficient_mJ_per_K2_per_mol_of_atoms": 0.71, "density_g_per_cm3": 6.85, "volume_Å3_per_atom": 22.06, "magnetic_order": "none", "formation_energy_with_spin_orbit_eV_per_atom": -1.036, "band_gap_with_spin_orbit_eV": 0.0, "states_at_fermi_level_with_spin_orbit_per_eV_per_atom": 0.39, "dimensions_of_bonding": 3, "is_polar": false, "nearest_neighbours_Å": {"Nb–S": 2.48, "Pb–S": 2.93}, "neighbours": {"Pb": "2 S at 2.93 Å (180° apart) and 6 Pb at 3.38 Å", "Nb": "6 S at 2.48 Å and 6 Nb at 3.38 Å [NbS₆ trigonal prism]", "S": "3 Nb at 2.48 Å and 1 Pb at 2.93 Å"}, "lowest_mixture_of_other_formulas": [{"formula": "PbNb3S6", "space_group": "P6_3/mcm", "share_of_atoms": 0.833, "formation_energy_eV_per_atom": -1.233, "structure_is_from": "the Materials Project"}, {"formula": "Pb", "share_of_atoms": 0.167}], "energy_above_that_mixture_meV_per_atom": -21}, "structure": {"cell": {"a": 3.379, "c": 17.85}, "sites": [["Pb", "2a", 0, 0, 0], ["Nb", "2c", "1/3", "2/3", 0.25], ["S", "4e", 0, 0, 0.1639]], "relaxed_in": "r²SCAN", "before_relaxation": {"source": "a calculated one from the Materials Project", "space_group": "P6_3/mmc", "cell": {"a": 3.387, "c": 17.863}, "sites": [["Pb", "2a", 0, 0, 0], ["Nb", "2c", "1/3", "2/3", 0.25], ["S", "4e", 0, 0, 0.1636]]}}, "notes_on_the_results": {"notes": ["The values with spin–orbit coupling rest on a further run, with no atom moved. All the others leave it out. In our tests on six compounds, our DFT code and VASP differed by 0.01 eV per atom on average in the coupling's effect on the formation energy. The coupling's change in the states at the Fermi level is only rough, above all near a band's edge, since its tetrahedra aren't corrected for the bands' curvature. The states vary steeply with energy near the Fermi level, so their average can be far from the density at that level itself.", "Through its 6 S, Nb shares edges with 6 Nb. That count leaves out Pb.", "The relaxed crystal is itself among the listed phases, one from the Materials Project, and the Materials Project or the COD lists a sample in its space group.", "No lower state came from starting with parallel or opposed spins."]}, "run_times": {"relaxation_and_ground_state": ["Our DFT code, r²SCAN single point, 9 runs (8 atoms): from 7 s (242 k-points, light settings) to 17 s (242 k-points, spin-polarised, light settings) on 4 vCPUs (AMD EPYC), summing to 95 s.", "Our DFT code, r²SCAN single point, 3 runs (spin-polarised, light settings): from 6 s (16 atoms, 108 k-points) to 20 s (32 atoms, 72 k-points) on 16 vCPUs (AMD EPYC), summing to 35 s.", "Our DFT code, r²SCAN relaxation (8 atoms, 363 k-points, 5 steps): 14 s on 4 vCPUs (AMD EPYC).", "Our DFT code, r²SCAN relaxation (8 atoms, 675 k-points, 5 steps): 8 s on 16 vCPUs (AMD EPYC).", "Our DFT code, r²SCAN single point with band energies (8 atoms, 432 k-points, bands at 135 k-points): 6 s on 16 vCPUs (AMD EPYC).", "Our DFT code, r²SCAN single point with density of states (8 atoms, 162 k-points, 1,296-point k-mesh for the density of states): 10 s on 4 vCPUs (AMD EPYC).", "Our DFT code, r²SCAN+SOC single point with density of states (8 atoms, 162 k-points, 1,296-point k-mesh for the density of states): 10 s on 16 vCPUs (AMD EPYC).", "Together these used 24 vCPU-minutes."]}}